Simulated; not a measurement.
{"formula": "Ba2Pt3Sn5", "space_group": "Ibam", "property": "Mössbauer parameters", "of": {"nucleus": "119Sn"}, "method": {"name": "r²SCAN", "program": "dft", "known_error": "In our tests its isomer shifts missed 27 measured ones by 0.12 mm/s on average, and its splittings were typically a quarter off, and too large for tin(II)."}, "notes": ["The parameters are for atoms at rest. Velocities are for the γ ray of 23.87 keV. The splitting has the sign of eQVzz, for the excited level's tabulated quadrupole moment Q of −132 mb (Stone, IAEA, INDC(NDS)-0833, 2021). A site's number counts its element's sites in the structure's order.", "The isomer shift is against CaSnO₃ or SnO₂, from the density at the nucleus by a straight line that is fitted to the measured shifts of 27 sites. How well it ranks similar crystals hasn't been tested.", "Spin–orbit coupling is left out, which can move the gradients at and beside Pt and Sn. In our tests it moved some heavy elements' by next to nothing, and Bi's in Bi₂Se₃ by over half."], "values": {"sites": {"Sn1": {"isomer_shift_mm_per_s": 1.83, "quadrupole_splitting_mm_per_s": 0.48, "Vzz_1e21_V_per_m2": -5.53, "asymmetry": 0.6, "Vzz_axis": "along a"}, "Sn2": {"isomer_shift_mm_per_s": 2.1, "quadrupole_splitting_mm_per_s": 1.46, "Vzz_1e21_V_per_m2": -17.7, "asymmetry": 0.02, "Vzz_axis": "at 49° to its shortest bond (to Pt)"}, "Sn3": {"isomer_shift_mm_per_s": 1.95, "quadrupole_splitting_mm_per_s": 0.86, "Vzz_1e21_V_per_m2": -10.2, "asymmetry": 0.37, "Vzz_axis": "at 26° to its shortest bond (to Pt)"}}, "mean_isomer_shift_mm_per_s": 1.99}, "structure": {"cell": {"a": 11.123, "b": 13.453, "c": 6.803}, "sites": [["Ba", "8j", 0.2443, 0.367, 0], ["Pt", "4a", 0, 0, 0.25], ["Pt", "8j", 0.1149, 0.6268, 0], ["Sn", "4b", 0.5, 0, 0.25], ["Sn", "8g", 0, 0.2489, 0.25], ["Sn", "8j", 0.1441, 0.1025, 0]], "relaxed_in": "r²SCAN", "starting_structure": "a guess, made by putting other elements into a known structure and scaling its cell"}, "ground_state": {"method": "r²SCAN", "program": "dft", "energy_above_hull_meV_per_atom": 9, "magnetic_order": "none"}, "notes_on_the_results": {"notes": ["At Sn1, a coarser mesh of k-points changes the quadrupole splitting by 0.04 mm/s.", "By Löwdin's projections, Sn1's valence shell holds 1.41 s and 2.63 p electrons, of which the p orbital along the axis of Vzz holds 0.94 electrons, and the two across it 0.84 each on average; Sn2's valence shell holds 1.43 s and 2.62 p electrons, of which the p orbital along the axis of Vzz holds 1.02 electrons, and the two across it 0.80 each on average; Sn3's valence shell holds 1.41 s and 2.67 p electrons, of which the p orbital along the axis of Vzz holds 0.96 electrons, and the two across it 0.86 each on average. These counts move charge from anions to cations, so they compare only between sites with like neighbours, and to about 0.03 electron. In our tests such counts followed large changes of a gradient, but not always those of about 10%. In a few test crystals an s electron was worth about +3.6 mm/s of shift, and a p electron −0.4."]}, "run_times": {"this_property": ["r²SCAN single point with electric field gradients, 2 runs (20 atoms): 24 s (192 k-points) and 47 s (360 k-points) on 16 vCPUs (Intel Xeon).", "r²SCAN single point (20 atoms, 192 k-points): 37 s on 16 vCPUs (Intel Xeon).", "Together these used 29 vCPU-minutes."]}}